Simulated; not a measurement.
{"reaction": "TiCl3(OH) → TiCl3 + OH", "what": "Loss of OH from trichloro(hydroxo)titanium as a radical, in the gas", "ligands": {"OH": "hydroxo"}, "about": "Each species is calculated as one uncharged molecule in vacuum, in its lowest form found, whatever its form in a real solid, liquid or vapour. Molecules are chosen to fill series, and some have never been made.", "series": ["Loss of OH from MCl3(OH) as a radical, in the gas", "Loss of X from TiCl3X as a radical, in the gas", "Loss of OH from Ti(OH)Z3 as a radical, in the gas", "Loss of OH from Ti(OH)ₙCl₄₋ₙ as a radical, in the gas"], "method": {"program": "The DFT code, in Gaussian basis sets, with all electrons and scalar relativity (X2C).", "structures": "Shapes, conformers and spins were searched with the learned potential OrbMol-v2. The lowest few of each spin were then relaxed in PBE0-D3(BJ), which also gave the harmonic vibrations. That used x2c-TZVPPall on C and H, and the energies' basis on other atoms.", "energies": "Single points on those structures, each with a search for lower electronic states, in x2c-TZVPPall (quadruple zeta from K on) with added diffuse functions, and with no counterpoise correction. Open shells are unrestricted, and so is a singlet where that lowers it. Each species has the spin that is lowest in ωB97M-V, which is the main method. ωB97M(2) is a double hybrid. Its second-order term can fail badly for a partly filled d shell, above all in the first row.", "CCSD(T)": "On restricted Hartree–Fock orbitals, in x2c-TZVPPall, plus MP2's change on going to x2c-QZVPPall with added diffuse functions. Hf to Hg instead have cc-pwCVTZ-PP and cc-pwCVQZ-PP, with core potentials. The valence is correlated, with any shells just under it, and the rest is frozen. It isn't extrapolated to a complete basis.", "thermal_terms": "An ideal gas at 1 bar, of rigid rotors with PBE0-D3(BJ)'s unscaled harmonic vibrations. The entropy of modes under about 100 cm⁻¹ is damped by Grimme's formula. Only one conformer counts, so entropies and free energies of floppy molecules are rough. All the methods share these terms, and the spin–orbit shift.", "charges_and_bond_orders": "Intrinsic charges and spin populations come from the DFT code's own form of intrinsic atomic orbitals, and bond orders are Wiberg–Mayer indices in similar orbitals.", "spin_orbit_coupling": "Only degenerate radicals' first-order lowering is counted, from their PBE0 orbitals, or for a free atom from the DFT code's built-in PBE atom."}, "check_against_measurements": "This reaction counts as unchecked, as the check had too few cases like it. On 30 measured transition metals' bond enthalpies (nearly all to F, Cl or methyl, and none of them to Zr or Hf), ωB97M-V is off by a mean of 18 kJ/mol (4.8%), and passes the marks that were set beforehand.", "check_of_the_search": "Of 139 random reactions that were searched again, with 2.5 times the effort and other random starts, 0 of 263 species and 2 of 32 saddles came out over 4 kJ/mol lower. The largest fall in a barrier was 41 kJ/mol (13%). The reaction enthalpies moved by a mean of 0.1 kJ/mol (0.04%). That leaves out 1 whose repeat hadn't ended.", "products_less_reactants": {"enthalpy_at_298_K_kJ_per_mol": {"ωB97M-V": 406.2, "PBE0-D3(BJ)": 412.4, "r²SCAN-D4": 444.2, "ωB97M(2)": 430.3, "CCSD(T)": 430.4}, "agreement": "The 5 values agree on its sign. They span 38 kJ/mol, or 9% of ωB97M-V's.", "its_parts_kJ_per_mol": {"ωB97M-V electronic energy": 414.8, "spin–orbit shift": -0.8, "PBE0-D3(BJ) zero-point energy": -11.3, "heating to 298 K": 3.4}, "PBE0-D3(BJ)_entropy_at_298_K_J_per_mol_K": 137, "ωB97M-V_Gibbs_energy_at_1_bar_kJ_per_mol": {"298 K": 365, "500 K": 338, "700 K": 311}, "D3(BJ)_dispersion's_part_of_PBE0's_value_kJ_per_mol": 5.9}, "the_broken_bond_in_PBE0-D3(BJ)": {"ligand": "OH", "distances_Å": {"Ti–O": 1.748}, "bond_order": 1.16, "relaxed_force_constant_N_per_m": 378, "ligand's_intrinsic_charge_e": -0.27, "ligand's_Bader_charge_e": -0.51, "electronic_energy_to_part_the_unrelaxed_fragments_kJ_per_mol": 449, "their_relaxation_afterwards_kJ_per_mol": {"the rest": -28, "the ligand": 0}}, "ceilings_on_the_rate": {"method": "A rough ceiling, as no path was searched: the equilibrium constant, times the rate at which the two products would rejoin if every collision of hard spheres 5 Å across did so, and at most kT/h. A barrier to rejoining, a change of spin or the need to line up makes the real rate lower, perhaps by powers of ten. It's the forward rate alone, in the high-pressure limit, so a small molecule at a reactor's pressure can be far slower, and a surface far faster. The rates aren't checked against measurements, and an error of 10 kJ/mol changes one 8-fold at 300 °C. The methods share their entropies, whose error can be tenfold too, and isn't in the spread.", "200 °C": {"log10_of_the_rate_per_s": {"ωB97M-V": -27.7, "PBE0-D3(BJ)": -28.4, "r²SCAN-D4": -31.9, "ωB97M(2)": -30.4, "CCSD(T)": -30.4}, "spread_across_methods_in_powers_of_ten": 4.2, "in_ωB97M-V": {"set_by": "the products' parting", "ΔH_kJ_per_mol": 405, "log10_of_the_prefactor_of_exp(−ΔH/RT)_per_s": 17.0}}, "300 °C": {"log10_of_the_rate_per_s": {"ωB97M-V": -20.0, "PBE0-D3(BJ)": -20.5, "r²SCAN-D4": -23.4, "ωB97M(2)": -22.2, "CCSD(T)": -22.2}, "spread_across_methods_in_powers_of_ten": 3.5, "in_ωB97M-V": {"set_by": "the products' parting", "ΔH_kJ_per_mol": 404, "log10_of_the_prefactor_of_exp(−ΔH/RT)_per_s": 16.9}}, "400 °C": {"log10_of_the_rate_per_s": {"ωB97M-V": -14.5, "PBE0-D3(BJ)": -15.0, "r²SCAN-D4": -17.5, "ωB97M(2)": -16.4, "CCSD(T)": -16.4}, "spread_across_methods_in_powers_of_ten": 3.0, "in_ωB97M-V": {"set_by": "the products' parting", "ΔH_kJ_per_mol": 403, "log10_of_the_prefactor_of_exp(−ΔH/RT)_per_s": 16.8}}}, "species": [{"species": "TiCl3(OH)", "name": "trichloro(hydroxo)titanium", "formula": "HCl3OTi", "spin": "singlet", "starts_relaxed": {"by the learned potential": 24, "by DFT, until clearly higher": 3}, "in_PBE0-D3(BJ)": {"bonds_to_the_centre": [{"ligand": "Cl", "count": 3, "distances_Å": {"Ti–Cl": 2.18}, "bond_order": 1.02, "relaxed_force_constant_N_per_m": 249, "ligand's_intrinsic_charge_e": -0.34}, {"ligand": "OH", "count": 1, "distances_Å": {"Ti–O": 1.748}, "bond_order": 1.16, "relaxed_force_constant_N_per_m": 378, "ligand's_intrinsic_charge_e": -0.27}], "angles_degrees": {"Cl–Ti–Cl": [109, 110], "Cl–Ti–O": [109]}, "centre's_charge_e": {"intrinsic": 1.29, "Bader": 2.16}, "dipole_moment_D": 2.44, "highest_filled_level_eV": -9.28, "orbital_gap_eV": 6.05, "zero_point_energy_kJ_per_mol": 43.7, "entropy_at_298_K_J_per_mol_K": 380, "strongest_harmonic_infrared_bands_[cm⁻¹,km/mol]": [[296, 133], [495, 159], [509, 182], [825, 173], [3937, 343]], "atoms_Å": "Ti 0.000 0.000 0.000; Cl 0.351 -1.469 -1.571; Cl -0.034 2.014 -0.833; Cl -1.900 -0.457 0.965; O 1.283 -0.111 1.182; H 1.710 -0.722 1.782"}}, {"species": "TiCl3", "name": "titanium trichloride", "formula": "Cl3Ti", "spin": "doublet", "⟨S²⟩_in_ωB97M-V": 0.753, "starts_relaxed": {"by the learned potential": 16, "by DFT, until clearly higher": 5}, "in_PBE0-D3(BJ)": {"bonds_to_the_centre": [{"ligand": "Cl", "count": 3, "distances_Å": {"Ti–Cl": 2.19}, "bond_order": 0.99, "relaxed_force_constant_N_per_m": 248, "ligand's_intrinsic_charge_e": -0.4}], "angles_degrees": {"Cl–Ti–Cl": [120]}, "centre's_charge_e": {"intrinsic": 1.18, "Bader": 1.81}, "centre's_intrinsic_spin_population": 1.08, "dipole_moment_D": 0.0, "highest_filled_level_eV": -7.67, "orbital_gap_eV": 4.49, "zero_point_energy_kJ_per_mol": 9.9, "entropy_at_298_K_J_per_mol_K": 333, "strongest_harmonic_infrared_bands_[cm⁻¹,km/mol]": [[503, 340]], "atoms_Å": "Ti 0.000 0.000 0.000; Cl 0.498 -2.129 0.122; Cl -1.982 0.623 -0.694; Cl 1.484 1.506 0.572"}}, {"species": "OH", "name": "hydroxyl radical", "formula": "HO", "smiles": "[OH]", "spin": "doublet", "⟨S²⟩_in_ωB97M-V": 0.753}], "run_times": ["search over shapes, conformers and spins, with the learned potential OrbMol-v2, 3 runs (2 to 6 atoms): 14 to 23 s each on 4 vCPUs (AMD EPYC, Intel Xeon).", "PBE0-D3(BJ) relaxations and vibrations, in the DFT code, 3 runs (2 to 6 atoms): 5 to 280 s each on 4 vCPUs (AMD EPYC).", "single points in four functionals, with PBE0's charges and bond orders, in the DFT code, 3 runs (2 to 6 atoms): 8 to 59 s each on 4 vCPUs (AMD EPYC).", "CCSD(T) in a triple-zeta basis, and MP2 in a quadruple-zeta one, in the DFT code, 2 runs (4 to 6 atoms): 34 to 104 s each on 8 vCPUs (AMD EPYC).", "CCSD(T) in a triple-zeta basis, and MP2 in a quadruple-zeta one, in the DFT code (2 atoms): 3 s on 4 vCPUs (AMD EPYC).", "PBE0-D3(BJ) single points of the two unrelaxed fragments, in the DFT code (4 atoms): 12 s on 4 vCPUs (AMD EPYC)."]}